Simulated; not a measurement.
{"formula": "Y2Pt9In", "space_group": "P4/mmm", "property": "optical response and colour of a metal", "method": {"name": "r²SCAN", "program": "dft", "known_error": "In our tests on 21 metals, its reflectance near 633 nm missed the measured one by 4 percentage points in the median, but by 19 to 28 in copper, TiN and AuAl₂, and in an earlier test by 38 in VN."}, "notes": ["The spectrum is that of independent particles, without local fields or spin–orbit coupling. The free electrons' damping isn't calculated, but taken as 0.1 eV. The transitions between bands are smeared by 0.1 eV, and their lifetimes, which would smooth peaks and dips, are left out.", "A reflectance is a flat surface's at normal incidence, and the colour is that of its mirror reflection in daylight. They and ε are means over polarisations. The film is free-standing and has that mean ε, and the sunlight is AM1.5G. The sphere is far smaller than the wavelength, and a value for a range is a mean over photon energy.", "The lowest plasmon is taken as the first energy at which ε₁ rises through zero with an ε₂ under 2, or under 5 if that zero is sharp. The strongest peak of energy loss can lie far higher. Over 8 eV ε₁ often grazes zero, so the plasmon can be many eV wide, and another zero could have counted. Its energy hasn't been tested against measurement."], "values": {"unscreened_plasma_energy_of_free_electrons_eV": 4.1, "least_unscreened_plasma_energy_over_polarisations_eV": 3.73, "polarisation_of_plasmon_and_onset": "across c", "lowest_plasmon_eV": 12.71, "interband_onset_eV": null, "reflectance_percent": {"450 nm": 66, "550 nm": 59, "633 nm": 56, "650 nm": 55}, "permittivity_at_633_nm": {"ε1": 12, "ε2": 30}, "interband_ε2": {"0.5 eV": 54, "0.75 eV": 45, "1 eV": 30, "1.25 eV": 23, "1.5 eV": 20, "2 eV": 30, "3 eV": 15, "5 eV": 9.0}, "colour_CIELAB": {"L*": 81, "a*": -1, "b*": -5, "C*": 5}, "sunlight_absorbed_by_an_opaque_piece_percent": 41, "daylight_through_a_10_nm_film_percent": 13, "width_of_hyperbolic_range_eV": 0.0, "absorption_of_a_small_sphere_in_water_um2_per_um3": {"400 to 700 nm": 10, "700 to 1350 nm": 5.2}, "mean_interband_ε2_from_800_to_2500_nm": 34}, "structure": {"cell": {"a": 4.076, "c": 12.174}, "sites": [["Y", "2g", 0, 0, 0.3311], ["Pt", "1c", 0.5, 0.5, 0], ["Pt", "2e", 0, 0.5, 0.5], ["Pt", "2h", 0.5, 0.5, 0.33], ["Pt", "4i", 0, 0.5, 0.1614], ["In", "1a", 0, 0, 0]], "relaxed_in": "r²SCAN", "starting_structure": "a calculated one from the Alexandria database"}, "ground_state": {"method": "r²SCAN", "program": "dft", "energy_above_hull_meV_per_atom": 4, "magnetic_order": "none"}, "notes_on_the_results": {"notes": ["The free electrons' plasma energy is 4.10 eV (4.3 across c and 3.7 along c). The plasmon is given for light polarised across c, where the crystal conducts best. That polarisation's ε₁ first rises through zero at 1.19 eV, but with an ε₂ of 25 that is too damped to count as a plasmon. The lowest zero that is sharp, or has little loss, is the plasmon at 12.71 eV.", "Up to 8 eV, the mean ε₂ of the transitions between bands has a local peak of 33 at 2.4 eV. For light polarised across c, the ε₂ of the transitions between bands is already over 1 at 0.3 eV, the lowest energy that is looked at, so no onset is given. A clear window, in which it stays under 1 just above the plasmon, is looked for only where the plasmon lies under 5 eV.", "Between 0.5 and 5 eV, a small sphere of it in water absorbs with its most prominent peak at 1.48 eV, where its cross-section for each volume is 6.4 μm² per μm³ and ε is 5.7 + 20i for the polarisation that absorbs most. By 5 eV that cross-section has risen further, to 56. The sphere's plasmon needs ε₁ near −3.5 and a small ε₂.", "From 1.19 eV to 1.31 eV, ε₁ is negative for one polarisation and positive for another, and that is the widest of several such stretches. But to count as hyperbolic it has to be larger in size than ε₂ in both, and no such range is 0.05 eV wide. Within that stretch it comes nearest at 1.26 eV, where ε is 1.7 + 24i across c and −2.0 + 24i along c."]}, "run_times": {"this_property": ["r²SCAN single point with independent-particle optics (12 atoms, 288 k-points, 216 bands, k·p interpolation between the k-points): 3.3 min on 4 vCPUs (AMD EPYC)."]}}